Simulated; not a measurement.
{"material": "Sn on diamond(111)", "family": "contacts to diamond", "design": {"semiconductor": "diamond", "face": "(111)", "contact": "Sn", "termination": null}, "name": "Sn on diamond(111)", "semiconductor": "diamond", "semiconductor_face": "(111)", "contact": "Sn", "contact_structure": "white tin", "contact_space_group": "I4_1/amd", "spin": "none, so any magnetic order is left out", "terminating_element": null, "segregated_element": null, "method": "Periodic cells of alternating semiconductor and contact, each with two interfaces and its own orientation of the contact, which takes the strain. The learned potential PET-MAD chose each cell's endings and arrangement. Our DFT code then relaxed all but the semiconductor's middle in r²SCAN (PAW, 480 eV). A barrier joins r²SCAN's Fermi level to the bulk's HSE06 band edges through the electrostatic potential in that middle, with spin–orbit coupling in the valence edge. It and the interface energy are means of the cell's two interfaces. The interface energy is against the bulk semiconductor and the strained contact, whose strain energy is the learned potential's, at the chemical potentials given, which are in the middle of any range that is left free, and against the pure element for any added atoms. That with no reservoir has each cell at the potentials that favour it least, of those that the two crystals allow. A relaxation has settled once its forces are under 0.12 eV/Å and the next step promises under 0.03 eV, or once they are under 0.35 eV/Å and two steps have gained under 0.03 eV.", "check_against_measurements": {"summary": "This method failed its comparison with measurements on such contacts. Against published hole barriers of 38 contacts on bare or terminated diamond, it was 0.62 eV off (root mean square), and 0.31 eV too high on average. The difference between two contacts or terminations was 0.66 eV off, which ties with the 0.67 eV of predicting none. Compounds and interface energies are unchecked. That comparison came before terminated faces were made to keep their order, and a rerun of most of those cases was no better. The calculated gap is 5.30 eV, against a measured 5.47 (as quoted by Baumann and Nemanich, Journal of Applied Physics 83, 2072, 1998). So these values are this method's, and aren't known to be a real contact's.", "properties": {}}, "notes": ["every interface is clean and at 0 K; the search lets the outer 3 to 4 Å of each crystal mix, which for a reactive metal can take up most or all of the contact, as that may be only 11 Å thick", "the search is short and can miss the lowest arrangement, and the barriers have no image lowering or band bending", "the k-mesh is shifted to leave out the zone's centre, so states at a band's very edge aren't sampled; a negative barrier means that the Fermi level lies in the band, and its size is rough", "VASP supplied the band edges' small steps from the k-mesh to the true extrema, and the spin–orbit shift"], "electron_barrier_eV": 4.11, "hole_barrier_eV": 1.19, "hse06_band_gap_eV": 5.3, "interface_energy_J_per_m2": 3.53, "interface_energy_with_no_reservoir_J_per_m2": 3.53, "values_are": "means over the cells", "cells_without_a_result": 0, "barrier_standard_error_eV": 0.07, "barrier_standard_error_is": "from the 0.14 eV by which such a contact's cells usually scatter", "chemical_potentials_against_the_elements_eV": {"C": 0.0, "Sn": 0.0}, "cells": [{"contact_face": "(110)", "contact_strains_percent": [5.8, -2.1], "area_angstrom2": 27.4, "formula": "C100Sn16", "electron_barrier_eV": 4.16, "hole_barrier_eV": 1.14, "interface_energy_J_per_m2": 3.52, "rough_electron_barriers_at_the_semiconductors_upper_and_lower_faces_from_the_field_in_its_middle_eV": [4.23, 4.09], "k_mesh": [6, 4, 1], "largest_force_eV_per_angstrom": 0.267, "relaxation_settled": true, "thickest_mixed_layer_angstrom": 0.0, "contact_atoms": 16, "contact_atoms_over_3.6_angstrom_from_the_semiconductors": 12, "structure_from_the_learned_potential": {"lattice_angstrom": [[0.0, 4.361, 0.0], [-6.294, -2.18, 0.0], [-0.688, 0.133, 37.615]], "species": ["Sn", "Sn", "Sn", "Sn", "C", "C", "C", "C", "C", "C", "C", "C", "C", "C", "C", "C", "C", "C", "C", "C", "C", "C", "C", "C", "C", "C", "C", "C", "C", "C", "C", "C", "C", "C", "C", "C", "C", "C", "C", "C", "C", "C", "C", "C", "C", "C", "C", "C", "C", "C", "C", "C", "C", "C", "C", "C", "C", "C", "C", "C", "C", "C", "C", "C", "C", "C", "C", "C", "C", "C", "C", "C", "C", "C", "C", "C", "C", "C", "C", "C", "C", "C", "C", "C", "C", "C", "C", "C", "C", "C", "C", "C", "C", "C", "C", "C", "C", "C", "C", "C", "C", "C", "C", "C", "Sn", "Sn", "Sn", "Sn", "Sn", "Sn", "Sn", "Sn", "Sn", "Sn", "Sn", "Sn"], "cartesian_positions_angstrom": [[-5.321, -0.006, -15.059], [-2.388, 0.945, -14.706], [-2.19, 3.11, -12.51], [-5.24, -1.332, -12.426], [-2.512, -0.024, -10.538], [-5.054, -0.029, -10.534], [-1.291, 2.199, -10.525], [-6.273, -2.166, -10.509], [-3.783, 2.196, -10.475], [-3.783, 0.718, -10.127], [-0.008, 2.907, -10.095], [-1.264, 0.731, -10.096], [-2.53, 2.911, -9.986], [-5.034, -1.453, -9.964], [-3.781, 0.727, -8.48], [-0.002, 2.908, -8.483], [-1.263, 0.732, -8.476], [-2.521, 2.907, -8.445], [-5.034, -1.455, -8.439], [-1.256, 3.638, -7.966], [-0.004, 1.456, -7.964], [-2.524, 1.45, -7.966], [-5.04, 1.449, -7.962], [-3.778, -0.72, -7.949], [-5.039, 1.448, -6.416], [-0.004, 1.454, -6.418], [-2.521, 1.449, -6.419], [-3.779, -0.723, -6.409], [-1.259, 3.634, -6.418], [-3.78, 2.178, -5.905], [-5.04, -0.001, -5.902], [-0.004, 0.0, -5.906], [-1.261, 2.178, -5.909], [-2.518, -0.0, -5.904], [-5.04, 0.001, -4.363], [-3.78, 2.179, -4.363], [-6.299, -2.179, -4.362], [-1.263, 2.181, -4.366], [-2.521, 0.001, -4.363], [-5.038, -1.452, -3.853], [-2.522, 2.907, -3.851], [-3.781, 0.727, -3.85], [-0.004, 2.908, -3.851], [-1.264, 0.728, -3.85], [-5.036, -1.454, -2.313], [-2.518, 2.907, -2.313], [-3.777, 0.727, -2.313], [0.0, 2.907, -2.313], [-1.259, 0.727, -2.313], [-3.777, -0.727, -1.799], [-1.259, 3.634, -1.799], [-2.518, 1.454, -1.799], [-5.036, 1.454, -1.799], [0.0, 1.454, -1.799], [-3.777, -0.727, -0.257], [-1.259, 3.634, -0.257], [-2.518, 1.454, -0.257], [-5.036, 1.454, -0.257], [0.0, 1.454, -0.257], [-2.518, 0.0, 0.257], [0.0, 4.361, 0.257], [-1.259, 2.18, 0.257], [-3.777, 2.18, 0.257], [-5.036, 0.0, 0.257], [-2.518, 0.0, 1.799], [0.0, 4.361, 1.799], [-1.259, 2.18, 1.799], [-3.777, 2.18, 1.799], [-5.036, 0.0, 1.799], [-1.259, 0.727, 2.313], [-5.036, -1.454, 2.313], [0.0, 2.907, 2.313], [-2.518, 2.907, 2.313], [-3.777, 0.727, 2.313], [-1.259, 0.738, 3.848], [-5.036, -1.445, 3.854], [-0.001, 2.917, 3.854], [-2.519, 2.918, 3.853], [-3.779, 0.736, 3.849], [-2.52, 1.459, 4.358], [-1.261, 3.65, 4.364], [-6.293, -0.72, 4.364], [-3.777, -0.713, 4.366], [-5.038, 1.46, 4.364], [-2.522, 1.457, 5.898], [-1.264, 3.647, 5.912], [-6.297, -0.723, 5.91], [-3.778, -0.712, 5.917], [-5.043, 1.458, 5.915], [-1.265, 2.189, 6.387], [-3.777, 2.189, 6.4], [-2.519, 0.014, 6.433], [-0.004, 4.367, 6.431], [-5.041, 0.002, 6.433], [-1.265, 2.187, 7.912], [-3.771, 2.188, 7.944], [-6.296, 2.189, 8.041], [-5.04, 0.001, 8.051], [-2.514, 0.017, 8.077], [-2.51, 2.9, 8.432], [-0.031, 2.902, 8.456], [-5.014, -1.469, 8.484], [-1.247, 0.768, 8.487], [-3.788, 0.755, 8.481], [-1.12, 2.17, 10.386], [-4.207, 1.885, 10.456], [-4.002, -0.372, 12.638], [-0.996, 0.34, 12.731], [-6.095, 0.522, 14.597], [-2.925, 1.93, 14.632], [-5.634, -1.552, 16.69], [-2.494, -0.214, 16.758], [-1.291, 2.084, 18.697], [-4.592, 0.824, 18.751], [-7.331, -2.138, 20.913], [-3.944, -1.315, 20.784]]}, "structure_relaxed_in_r2scan": {"lattice_angstrom": [[0.0, 4.361, 0.0], [-6.294, -2.18, 0.0], [-0.656, 0.116, 37.944]], "species": ["Sn", "Sn", "Sn", "Sn", "C", "C", "C", "C", "C", "C", "C", "C", "C", "C", "C", "C", "C", "C", "C", "C", "C", "C", "C", "C", "C", "C", "C", "C", "C", "C", "C", "C", "C", "C", "C", "C", "C", "C", "C", "C", "C", "C", "C", "C", "C", "C", "C", "C", "C", "C", "C", "C", "C", "C", "C", "C", "C", "C", "C", "C", "C", "C", "C", "C", "C", "C", "C", "C", "C", "C", "C", "C", "C", "C", "C", "C", "C", "C", "C", "C", "C", "C", "C", "C", "C", "C", "C", "C", "C", "C", "C", "C", "C", "C", "C", "C", "C", "C", "C", "C", "C", "C", "C", "C", "Sn", "Sn", "Sn", "Sn", "Sn", "Sn", "Sn", "Sn", "Sn", "Sn", "Sn", "Sn"], "cartesian_positions_angstrom": [[-5.282, -0.051, -15.087], [-2.281, 1.035, -14.793], [-2.0, 3.201, -12.52], [-5.179, -1.331, -12.411], [-2.503, -0.021, -10.541], [-5.044, -0.032, -10.534], [-1.278, 2.2, -10.534], [-6.267, -2.169, -10.503], [-3.784, 2.186, -10.482], [-3.776, 0.714, -10.131], [0.002, 2.907, -10.094], [-1.254, 0.733, -10.1], [-2.527, 2.908, -10.006], [-5.027, -1.458, -9.965], [-3.772, 0.724, -8.492], [-0.001, 2.914, -8.491], [-1.255, 0.736, -8.488], [-2.518, 2.908, -8.46], [-5.035, -1.458, -8.441], [-1.257, 3.642, -7.976], [0.0, 1.462, -7.972], [-2.518, 1.452, -7.976], [-5.031, 1.445, -7.97], [-3.775, -0.726, -7.96], [-5.032, 1.452, -6.422], [-0.001, 1.455, -6.425], [-2.509, 1.452, -6.424], [-3.776, -0.725, -6.418], [-1.258, 3.641, -6.424], [-3.77, 2.178, -5.914], [-5.035, 0.003, -5.91], [0.002, -0.0, -5.911], [-1.253, 2.186, -5.912], [-2.519, 0.002, -5.908], [-5.034, 0.004, -4.369], [-3.778, 2.177, -4.37], [-6.29, -2.182, -4.367], [-1.261, 2.184, -4.367], [-2.509, 0.003, -4.366], [-5.033, -1.449, -3.855], [-2.521, 2.909, -3.856], [-3.771, 0.725, -3.855], [0.001, 2.905, -3.854], [-1.252, 0.73, -3.854], [-5.036, -1.454, -2.313], [-2.518, 2.907, -2.313], [-3.777, 0.727, -2.313], [0.0, 2.907, -2.313], [-1.259, 0.727, -2.313], [-3.777, -0.727, -1.799], [-1.259, 3.634, -1.799], [-2.518, 1.454, -1.799], [-5.036, 1.454, -1.799], [0.0, 1.454, -1.799], [-3.777, -0.727, -0.257], [-1.259, 3.634, -0.257], [-2.518, 1.454, -0.257], [-5.036, 1.454, -0.257], [0.0, 1.454, -0.257], [-2.518, 0.0, 0.257], [0.0, 4.361, 0.257], [-1.259, 2.18, 0.257], [-3.777, 2.18, 0.257], [-5.036, 0.0, 0.257], [-2.518, 0.0, 1.799], [0.0, 4.361, 1.799], [-1.259, 2.18, 1.799], [-3.777, 2.18, 1.799], [-5.036, 0.0, 1.799], [-1.259, 0.727, 2.313], [-5.036, -1.454, 2.313], [0.0, 2.907, 2.313], [-2.518, 2.907, 2.313], [-3.777, 0.727, 2.313], [-1.258, 0.728, 3.852], [-5.035, -1.46, 3.859], [-0.004, 2.906, 3.858], [-2.518, 2.91, 3.857], [-3.778, 0.727, 3.854], [-2.519, 1.451, 4.362], [-1.261, 3.642, 4.371], [-6.289, -0.73, 4.368], [-3.778, -0.723, 4.368], [-5.039, 1.446, 4.374], [-2.52, 1.455, 5.905], [-1.264, 3.639, 5.918], [-6.291, -0.733, 5.913], [-3.778, -0.725, 5.922], [-5.037, 1.449, 5.926], [-1.257, 2.18, 6.387], [-3.775, 2.181, 6.412], [-2.524, 0.006, 6.438], [-0.002, 4.358, 6.433], [-5.039, -0.007, 6.438], [-1.262, 2.179, 7.907], [-3.768, 2.186, 7.964], [-6.294, 2.185, 8.032], [-5.041, 0.002, 8.049], [-2.513, 0.008, 8.078], [-2.5, 2.896, 8.437], [-0.03, 2.902, 8.451], [-5.019, -1.468, 8.489], [-1.25, 0.758, 8.478], [-3.785, 0.749, 8.485], [-1.2, 2.124, 10.362], [-4.46, 1.766, 10.466], [-3.941, -0.555, 12.72], [-0.93, 0.265, 12.762], [-5.984, 0.532, 14.763], [-2.855, 1.77, 14.732], [-5.579, -1.551, 16.886], [-2.438, -0.405, 16.904], [-1.249, 1.99, 18.866], [-4.452, 0.876, 18.931], [-7.256, -2.234, 21.057], [-3.913, -1.295, 21.042]]}}, {"contact_face": "(211)", "contact_strains_percent": [5.5, -4.3], "area_angstrom2": 27.4, "formula": "C90Sn14", "electron_barrier_eV": 4.05, "hole_barrier_eV": 1.25, "interface_energy_J_per_m2": 3.51, "k_mesh": [6, 4, 1], "largest_force_eV_per_angstrom": 0.173, "relaxation_settled": true, "thickest_mixed_layer_angstrom": 0.0, "contact_atoms": 14, "contact_atoms_over_3.6_angstrom_from_the_semiconductors": 10, "structure_from_the_learned_potential": {"lattice_angstrom": [[0.0, 4.361, 0.0], [-6.294, -2.18, 0.0], [1.08, -0.39, 33.606]], "species": ["Sn", "Sn", "Sn", "Sn", "C", "C", "C", "C", "C", "C", "C", "C", "C", "C", "C", "C", "C", "C", "C", "C", "C", "C", "C", "C", "C", "C", "C", "C", "C", "C", "C", "C", "C", "C", "C", "C", "C", "C", "C", "C", "C", "C", "C", "C", "C", "C", "C", "C", "C", "C", "C", "C", "C", "C", "C", "C", "C", "C", "C", "C", "C", "C", "C", "C", "C", "C", "C", "C", "C", "C", "C", "C", "C", "C", "C", "C", "C", "C", "C", "C", "C", "C", "C", "C", "C", "C", "C", "C", "C", "C", "C", "C", "C", "C", "Sn", "Sn", "Sn", "Sn", "Sn", "Sn", "Sn", "Sn", "Sn", "Sn"], "cartesian_positions_angstrom": [[-0.204, 2.857, -13.05], [-3.626, 1.664, -12.652], [-3.454, -0.532, -10.454], [-0.212, 1.592, -10.376], [-3.769, 0.704, -8.488], [-0.016, 2.884, -8.482], [-2.546, 2.927, -8.477], [-1.232, 0.744, -8.463], [-5.035, -1.435, -8.427], [-5.037, 1.449, -8.078], [-2.519, 1.458, -8.053], [-1.266, 3.638, -8.042], [-3.782, -0.721, -7.935], [0.007, 1.456, -7.916], [-5.036, 1.444, -6.43], [-2.52, 1.455, -6.433], [-1.259, 3.632, -6.428], [-3.775, -0.728, -6.397], [0.005, 1.45, -6.388], [-3.78, 2.175, -5.918], [-2.513, 0.002, -5.912], [-6.293, 2.172, -5.914], [-1.262, 2.178, -5.915], [-5.031, -0.002, -5.894], [-3.779, 2.175, -4.369], [-2.512, -0.001, -4.364], [-6.294, 2.172, -4.368], [-1.264, 2.182, -4.369], [-5.035, 0.002, -4.356], [-5.037, -1.457, -3.855], [-2.52, 2.903, -3.855], [-3.774, 0.725, -3.852], [-0.003, 2.904, -3.852], [-1.256, 0.727, -3.855], [-5.036, -1.454, -2.313], [-2.518, 2.907, -2.313], [-3.777, 0.727, -2.313], [0.0, 2.907, -2.313], [-1.259, 0.727, -2.313], [-3.777, -0.727, -1.799], [-1.259, 3.634, -1.799], [-2.518, 1.454, -1.799], [-5.036, 1.454, -1.799], [0.0, 1.454, -1.799], [-3.777, -0.727, -0.257], [-1.259, 3.634, -0.257], [-2.518, 1.454, -0.257], [-5.036, 1.454, -0.257], [0.0, 1.454, -0.257], [-2.518, 0.0, 0.257], [0.0, 4.361, 0.257], [-1.259, 2.18, 0.257], [-3.777, 2.18, 0.257], [-5.036, 0.0, 0.257], [-2.518, 0.0, 1.799], [0.0, 4.361, 1.799], [-1.259, 2.18, 1.799], [-3.777, 2.18, 1.799], [-5.036, 0.0, 1.799], [-1.259, 0.727, 2.313], [-5.036, -1.454, 2.313], [0.0, 2.907, 2.313], [-2.518, 2.907, 2.313], [-3.777, 0.727, 2.313], [-1.261, 0.725, 3.854], [-5.032, -1.458, 3.856], [-0.001, 2.904, 3.851], [-2.516, 2.911, 3.853], [-3.776, 0.725, 3.855], [-3.778, -0.729, 4.366], [-1.256, 3.63, 4.367], [-2.518, 1.459, 4.363], [0.0, 1.452, 4.364], [-5.033, 1.447, 4.366], [-1.259, 3.627, 5.906], [-2.524, 1.465, 5.912], [-5.035, 1.446, 5.913], [-3.776, -0.723, 5.914], [-6.296, -0.724, 5.911], [-6.296, 2.182, 6.392], [-2.512, 0.007, 6.397], [-1.26, 2.177, 6.432], [-3.785, 2.183, 6.433], [-5.038, -0.008, 6.433], [-6.303, 2.183, 7.919], [-2.509, 0.004, 7.935], [-3.78, 2.179, 8.052], [-5.033, 0.003, 8.044], [-1.261, 2.199, 8.076], [-1.257, 0.721, 8.426], [-5.065, -1.463, 8.463], [-3.749, 0.709, 8.475], [-6.28, 0.758, 8.489], [-2.533, 2.939, 8.488], [-6.077, 2.056, 10.386], [-2.84, -0.189, 10.452], [-2.677, 1.968, 12.657], [-6.098, 0.765, 13.054], [-4.808, -1.368, 14.647], [-1.987, -0.01, 14.839], [-0.895, 2.179, 16.686], [-4.322, 1.056, 16.926], [-3.226, -1.116, 18.768], [-0.41, 0.241, 18.965]]}, "structure_relaxed_in_r2scan": {"lattice_angstrom": [[0.0, 4.361, 0.0], [-6.294, -2.18, 0.0], [0.191, 0.085, 33.908]], "species": ["Sn", "Sn", "Sn", "Sn", "C", "C", "C", "C", "C", "C", "C", "C", "C", "C", "C", "C", "C", "C", "C", "C", "C", "C", "C", "C", "C", "C", "C", "C", "C", "C", "C", "C", "C", "C", "C", "C", "C", "C", "C", "C", "C", "C", "C", "C", "C", "C", "C", "C", "C", "C", "C", "C", "C", "C", "C", "C", "C", "C", "C", "C", "C", "C", "C", "C", "C", "C", "C", "C", "C", "C", "C", "C", "C", "C", "C", "C", "C", "C", "C", "C", "C", "C", "C", "C", "C", "C", "C", "C", "C", "C", "C", "C", "C", "C", "Sn", "Sn", "Sn", "Sn", "Sn", "Sn", "Sn", "Sn", "Sn", "Sn"], "cartesian_positions_angstrom": [[0.213, 2.522, -13.139], [-3.292, 1.574, -12.68], [-3.35, -0.533, -10.458], [-0.208, 1.641, -10.366], [-3.769, 0.708, -8.488], [-0.015, 2.887, -8.478], [-2.545, 2.93, -8.475], [-1.236, 0.748, -8.446], [-5.044, -1.438, -8.429], [-5.038, 1.449, -8.079], [-2.521, 1.463, -8.049], [-1.265, 3.641, -8.039], [-3.79, -0.72, -7.943], [0.005, 1.458, -7.913], [-5.039, 1.455, -6.436], [-2.519, 1.462, -6.437], [-1.261, 3.639, -6.434], [-3.786, -0.72, -6.403], [0.0, 1.457, -6.386], [-3.781, 2.182, -5.923], [-2.518, 0.008, -5.922], [-6.297, 2.18, -5.915], [-1.265, 2.186, -5.916], [-5.038, 0.008, -5.898], [-3.78, 2.178, -4.37], [-2.52, 0.005, -4.37], [-6.294, 2.178, -4.368], [-1.262, 2.185, -4.368], [-5.036, 0.008, -4.359], [-5.037, -1.451, -3.857], [-2.52, 2.909, -3.858], [-3.779, 0.731, -3.851], [-0.002, 2.911, -3.852], [-1.261, 0.728, -3.858], [-5.036, -1.454, -2.313], [-2.518, 2.907, -2.313], [-3.777, 0.727, -2.313], [0.0, 2.907, -2.313], [-1.259, 0.727, -2.313], [-3.777, -0.727, -1.799], [-1.259, 3.634, -1.799], [-2.518, 1.454, -1.799], [-5.036, 1.454, -1.799], [0.0, 1.454, -1.799], [-3.777, -0.727, -0.257], [-1.259, 3.634, -0.257], [-2.518, 1.454, -0.257], [-5.036, 1.454, -0.257], [0.0, 1.454, -0.257], [-2.518, 0.0, 0.257], [0.0, 4.361, 0.257], [-1.259, 2.18, 0.257], [-3.777, 2.18, 0.257], [-5.036, 0.0, 0.257], [-2.518, 0.0, 1.799], [0.0, 4.361, 1.799], [-1.259, 2.18, 1.799], [-3.777, 2.18, 1.799], [-5.036, 0.0, 1.799], [-1.259, 0.727, 2.313], [-5.036, -1.454, 2.313], [0.0, 2.907, 2.313], [-2.518, 2.907, 2.313], [-3.777, 0.727, 2.313], [-1.257, 0.727, 3.859], [-5.031, -1.455, 3.857], [0.001, 2.906, 3.853], [-2.515, 2.906, 3.85], [-3.773, 0.726, 3.858], [-3.773, -0.731, 4.37], [-1.26, 3.629, 4.362], [-2.515, 1.459, 4.367], [0.003, 1.457, 4.366], [-5.031, 1.45, 4.366], [-1.255, 3.625, 5.902], [-2.514, 1.456, 5.919], [-5.03, 1.45, 5.914], [-3.775, -0.734, 5.923], [-6.287, -0.724, 5.914], [-6.294, 2.18, 6.385], [-2.508, -0.002, 6.403], [-1.253, 2.177, 6.436], [-3.776, 2.173, 6.438], [-5.03, -0.001, 6.434], [-6.296, 2.175, 7.909], [-2.504, -0.003, 7.946], [-3.773, 2.171, 8.05], [-5.029, -0.006, 8.037], [-1.257, 2.187, 8.076], [-1.244, 0.714, 8.421], [-5.058, -1.472, 8.439], [-3.752, 0.705, 8.475], [-6.279, 0.747, 8.473], [-2.526, 2.927, 8.485], [-6.112, 2.022, 10.354], [-2.956, -0.243, 10.459], [-2.862, 1.959, 12.696], [-6.301, 0.94, 13.085], [-4.916, -1.139, 14.67], [-2.045, 0.136, 14.993], [-1.316, 2.352, 16.948], [-4.686, 1.173, 16.969], [-3.805, -0.964, 18.829], [-1.032, 0.344, 19.292]]}}, {"contact_face": "(211)", "contact_strains_percent": [5.5, -4.3], "area_angstrom2": 27.4, "formula": "C100Sn14", "electron_barrier_eV": 4.05, "hole_barrier_eV": 1.25, "interface_energy_J_per_m2": 3.48, "k_mesh": [6, 4, 1], "largest_force_eV_per_angstrom": 0.106, "relaxation_settled": true, "thickest_mixed_layer_angstrom": 0.0, "contact_atoms": 14, "contact_atoms_over_3.6_angstrom_from_the_semiconductors": 10, "structure_from_the_learned_potential": {"lattice_angstrom": [[0.0, 4.361, 0.0], [-6.294, -2.18, 0.0], [1.572, -0.351, 35.708]], "species": ["Sn", "Sn", "Sn", "Sn", "C", "C", "C", "C", "C", "C", "C", "C", "C", "C", "C", "C", "C", "C", "C", "C", "C", "C", "C", "C", "C", "C", "C", "C", "C", "C", "C", "C", "C", "C", "C", "C", "C", "C", "C", "C", "C", "C", "C", "C", "C", "C", "C", "C", "C", "C", "C", "C", "C", "C", "C", "C", "C", "C", "C", "C", "C", "C", "C", "C", "C", "C", "C", "C", "C", "C", "C", "C", "C", "C", "C", "C", "C", "C", "C", "C", "C", "C", "C", "C", "C", "C", "C", "C", "C", "C", "C", "C", "C", "C", "C", "C", "C", "C", "C", "C", "C", "C", "C", "C", "Sn", "Sn", "Sn", "Sn", "Sn", "Sn", "Sn", "Sn", "Sn", "Sn"], "cartesian_positions_angstrom": [[-2.452, 0.412, -13.13], [-5.263, -0.642, -12.628], [-5.36, 1.614, -10.447], [-2.311, 1.546, -10.378], [-5.048, -1.492, -8.488], [-6.268, 0.728, -8.474], [-1.289, 0.727, -8.464], [-2.509, 2.872, -8.468], [-3.772, 0.728, -8.44], [-3.779, -0.746, -8.074], [-6.296, -0.739, -8.042], [-1.257, 3.621, -8.041], [-5.027, 1.442, -7.936], [-2.526, 1.442, -7.915], [-0.002, 1.44, -6.424], [-1.269, 3.624, -6.427], [-3.784, -0.742, -6.427], [-5.036, 1.442, -6.398], [-2.522, 1.442, -6.388], [-0.01, -0.014, -5.916], [-5.039, -0.016, -5.914], [-2.527, -0.017, -5.911], [-1.257, 2.17, -5.913], [-3.779, 2.171, -5.899], [-5.035, -0.008, -4.365], [-6.297, -2.184, -4.368], [-2.519, -0.008, -4.364], [-1.256, 2.176, -4.366], [-3.777, 2.182, -4.359], [-5.038, -1.458, -3.85], [-2.516, 2.903, -3.85], [-3.777, 0.723, -3.854], [-0.0, 2.901, -3.854], [-1.259, 0.72, -3.853], [-5.036, -1.454, -2.313], [-2.518, 2.907, -2.313], [-3.777, 0.727, -2.313], [0.0, 2.907, -2.313], [-1.259, 0.727, -2.313], [-3.777, -0.727, -1.799], [-1.259, 3.634, -1.799], [-2.518, 1.454, -1.799], [-5.036, 1.454, -1.799], [0.0, 1.454, -1.799], [-3.777, -0.727, -0.257], [-1.259, 3.634, -0.257], [-2.518, 1.454, -0.257], [-5.036, 1.454, -0.257], [0.0, 1.454, -0.257], [-2.518, 0.0, 0.257], [0.0, 4.361, 0.257], [-1.259, 2.18, 0.257], [-3.777, 2.18, 0.257], [-5.036, 0.0, 0.257], [-2.518, 0.0, 1.799], [0.0, 4.361, 1.799], [-1.259, 2.18, 1.799], [-3.777, 2.18, 1.799], [-5.036, 0.0, 1.799], [-1.259, 0.727, 2.313], [-5.036, -1.454, 2.313], [0.0, 2.907, 2.313], [-2.518, 2.907, 2.313], [-3.777, 0.727, 2.313], [-1.258, 0.723, 3.851], [-5.034, -1.452, 3.848], [-0.002, 2.908, 3.853], [-2.519, 2.908, 3.852], [-3.779, 0.726, 3.853], [-6.295, -0.728, 4.364], [-5.038, 1.457, 4.364], [-1.26, 3.632, 4.367], [-3.776, -0.728, 4.368], [-2.518, 1.452, 4.361], [-5.034, 1.453, 5.906], [-0.002, 1.454, 5.903], [-3.778, -0.726, 5.906], [-1.258, 3.632, 5.909], [-2.518, 1.454, 5.904], [-5.038, -0.004, 6.414], [-6.291, 2.185, 6.417], [-1.262, 2.176, 6.42], [-3.776, 2.184, 6.419], [-2.517, -0.002, 6.417], [0.008, 0.008, 7.965], [-5.037, -0.001, 7.952], [-1.266, 2.175, 7.966], [-3.772, 2.18, 7.968], [-2.514, 0.004, 7.964], [-0.002, 2.909, 8.437], [-3.779, 0.724, 8.45], [-1.256, 0.723, 8.481], [-2.517, 2.913, 8.479], [-5.027, -1.449, 8.483], [0.003, 2.909, 9.964], [-3.782, 0.723, 9.985], [-1.258, 0.726, 10.095], [-2.512, 2.905, 10.097], [-5.033, -1.442, 10.128], [-5.039, 1.439, 10.477], [-1.228, 3.622, 10.521], [-0.01, 1.482, 10.52], [-2.543, 1.436, 10.524], [-3.76, -0.701, 10.538], [-0.206, 2.808, 12.433], [-3.456, 0.565, 12.491], [-3.554, 2.844, 14.705], [-0.088, 3.998, 15.169], [-1.468, 1.773, 16.68], [-4.236, 0.384, 16.956], [-5.355, -1.798, 18.773], [-1.891, 3.688, 18.998], [-3.013, 1.508, 20.803], [-5.754, 0.108, 21.114]]}, "structure_relaxed_in_r2scan": {"lattice_angstrom": [[0.0, 4.361, 0.0], [-6.294, -2.18, 0.0], [1.95, -0.663, 35.902]], "species": ["Sn", "Sn", "Sn", "Sn", "C", "C", "C", "C", "C", "C", "C", "C", "C", "C", "C", "C", "C", "C", "C", "C", "C", "C", "C", "C", "C", "C", "C", "C", "C", "C", "C", "C", "C", "C", "C", "C", "C", "C", "C", "C", "C", "C", "C", "C", "C", "C", "C", "C", "C", "C", "C", "C", "C", "C", "C", "C", "C", "C", "C", "C", "C", "C", "C", "C", "C", "C", "C", "C", "C", "C", "C", "C", "C", "C", "C", "C", "C", "C", "C", "C", "C", "C", "C", "C", "C", "C", "C", "C", "C", "C", "C", "C", "C", "C", "C", "C", "C", "C", "C", "C", "C", "C", "C", "C", "Sn", "Sn", "Sn", "Sn", "Sn", "Sn", "Sn", "Sn", "Sn", "Sn"], "cartesian_positions_angstrom": [[-2.609, 0.69, -13.116], [-5.412, -0.436, -12.682], [-5.533, 1.745, -10.468], [-2.355, 1.501, -10.338], [-5.041, -1.484, -8.49], [-6.268, 0.739, -8.472], [-1.278, 0.732, -8.456], [-2.504, 2.873, -8.456], [-3.76, 0.729, -8.443], [-3.772, -0.744, -8.074], [-6.29, -0.729, -8.046], [-1.252, 3.627, -8.04], [-5.02, 1.446, -7.948], [-2.517, 1.445, -7.906], [0.004, 1.456, -6.439], [-1.255, 3.631, -6.431], [-3.774, -0.734, -6.434], [-5.026, 1.45, -6.405], [-2.518, 1.452, -6.385], [0.004, 0.001, -5.923], [-5.03, -0.006, -5.923], [-2.517, -0.008, -5.915], [-1.252, 2.179, -5.913], [-3.775, 2.181, -5.901], [-5.035, -0.003, -4.372], [-6.296, -2.178, -4.371], [-2.516, -0.005, -4.367], [-1.253, 2.182, -4.366], [-3.777, 2.185, -4.362], [-5.035, -1.452, -3.854], [-2.516, 2.907, -3.852], [-3.776, 0.726, -3.858], [0.004, 2.908, -3.856], [-1.257, 0.727, -3.856], [-5.036, -1.454, -2.313], [-2.518, 2.907, -2.313], [-3.777, 0.727, -2.313], [0.0, 2.907, -2.313], [-1.259, 0.727, -2.313], [-3.777, -0.727, -1.799], [-1.259, 3.634, -1.799], [-2.518, 1.454, -1.799], [-5.036, 1.454, -1.799], [0.0, 1.454, -1.799], [-3.777, -0.727, -0.257], [-1.259, 3.634, -0.257], [-2.518, 1.454, -0.257], [-5.036, 1.454, -0.257], [0.0, 1.454, -0.257], [-2.518, 0.0, 0.257], [0.0, 4.361, 0.257], [-1.259, 2.18, 0.257], [-3.777, 2.18, 0.257], [-5.036, 0.0, 0.257], [-2.518, 0.0, 1.799], [0.0, 4.361, 1.799], [-1.259, 2.18, 1.799], [-3.777, 2.18, 1.799], [-5.036, 0.0, 1.799], [-1.259, 0.727, 2.313], [-5.036, -1.454, 2.313], [0.0, 2.907, 2.313], [-2.518, 2.907, 2.313], [-3.777, 0.727, 2.313], [-1.262, 0.728, 3.854], [-5.037, -1.451, 3.854], [0.0, 2.908, 3.855], [-2.519, 2.907, 3.854], [-3.777, 0.729, 3.854], [-6.298, -0.726, 4.367], [-5.035, 1.457, 4.37], [-1.26, 3.635, 4.367], [-3.776, -0.725, 4.366], [-2.519, 1.455, 4.37], [-5.036, 1.456, 5.913], [-0.002, 1.456, 5.907], [-3.778, -0.725, 5.908], [-1.26, 3.635, 5.91], [-2.52, 1.456, 5.914], [-5.037, -0.002, 6.418], [-6.296, 2.187, 6.42], [-1.263, 2.182, 6.424], [-3.779, 2.187, 6.426], [-2.517, 0.0, 6.423], [-0.0, 0.008, 7.969], [-5.036, 0.001, 7.956], [-1.263, 2.181, 7.973], [-3.779, 2.187, 7.977], [-2.521, 0.003, 7.974], [0.003, 2.912, 8.444], [-3.785, 0.732, 8.456], [-1.262, 0.728, 8.488], [-2.52, 2.91, 8.494], [-5.038, -1.447, 8.488], [0.003, 2.917, 9.97], [-3.79, 0.734, 9.994], [-1.266, 0.731, 10.096], [-2.519, 2.913, 10.102], [-5.036, -1.437, 10.134], [-5.045, 1.449, 10.494], [-1.238, 3.628, 10.52], [-0.015, 1.485, 10.508], [-2.544, 1.445, 10.517], [-3.767, -0.692, 10.546], [-0.248, 2.806, 12.41], [-3.392, 0.541, 12.499], [-3.611, 2.774, 14.729], [-0.179, 3.915, 15.102], [-1.55, 1.642, 16.691], [-4.431, 0.296, 17.018], [-5.22, -1.914, 18.956], [-1.858, 3.701, 18.973], [-2.745, 1.48, 20.829], [-5.525, 0.109, 21.3]]}}, {"contact_face": "(211)", "contact_strains_percent": [1.9, -0.9], "area_angstrom2": 54.9, "formula": "C200Sn28", "electron_barrier_eV": 4.18, "hole_barrier_eV": 1.12, "interface_energy_J_per_m2": 3.6, "rough_electron_barriers_at_the_semiconductors_upper_and_lower_faces_from_the_field_in_its_middle_eV": [4.08, 4.28], "k_mesh": [4, 4, 1], "largest_force_eV_per_angstrom": 0.248, "relaxation_settled": true, "thickest_mixed_layer_angstrom": 0.0, "contact_atoms": 28, "contact_atoms_over_3.6_angstrom_from_the_semiconductors": 20, "structure_from_the_learned_potential": {"lattice_angstrom": [[-1.259, 6.541, 0.0], [-7.553, -4.361, 0.0], [-4.198, 1.845, 35.457]], "species": ["Sn", "Sn", "Sn", "Sn", "Sn", "Sn", "Sn", "Sn", "C", "C", "C", "C", "C", "C", "C", "C", "C", "C", "C", "C", "C", "C", "C", "C", "C", "C", "C", "C", "C", "C", "C", "C", "C", "C", "C", "C", "C", "C", "C", "C", "C", "C", "C", "C", "C", "C", "C", "C", "C", "C", "C", "C", "C", "C", "C", "C", "C", "C", "C", "C", "C", "C", "C", "C", "C", "C", "C", "C", "C", "C", "C", "C", "C", "C", "C", "C", "C", "C", "C", "C", "C", "C", "C", "C", "C", "C", "C", "C", "C", "C", "C", "C", "C", "C", "C", "C", "C", "C", "C", "C", "C", "C", "C", "C", "C", "C", "C", "C", "C", "C", "C", "C", "C", "C", "C", "C", "C", "C", "C", "C", "C", "C", "C", "C", "C", "C", "C", "C", "C", "C", "C", "C", "C", "C", "C", "C", "C", "C", "C", "C", "C", "C", "C", "C", "C", "C", "C", "C", "C", "C", "C", "C", "C", "C", "C", "C", "C", "C", "C", "C", "C", "C", "C", "C", "C", "C", "C", "C", "C", "C", "C", "C", "C", "C", "C", "C", "C", "C", "C", "C", "C", "C", "C", "C", "C", "C", "C", "C", "C", "C", "C", "C", "C", "C", "C", "C", "C", "C", "C", "C", "C", "C", "C", "C", "C", "C", "C", "C", "Sn", "Sn", "Sn", "Sn", "Sn", "Sn", "Sn", "Sn", "Sn", "Sn", "Sn", "Sn", "Sn", "Sn", "Sn", "Sn", "Sn", "Sn", "Sn", "Sn"], "cartesian_positions_angstrom": [[-7.662, 0.605, -12.481], [-3.27, -0.64, -12.645], [-7.139, -3.004, -12.51], [-3.99, 2.865, -12.381], [-5.029, 0.61, -10.494], [-1.311, -0.697, -10.356], [-1.284, 2.877, -10.491], [-6.333, 3.646, -10.355], [-3.808, 0.739, -8.48], [-6.273, -3.607, -8.471], [-2.498, 2.902, -8.476], [-2.5, -1.429, -8.47], [-6.271, 0.721, -8.485], [-1.261, 0.704, -8.444], [-7.591, -1.448, -8.489], [-1.287, 5.094, -8.436], [-5.058, 2.921, -8.434], [-5.037, -1.475, -8.444], [-7.55, 1.457, -8.081], [-3.773, 3.642, -8.072], [-7.556, -2.907, -8.026], [-2.524, 1.449, -8.04], [-6.309, -0.735, -8.042], [-3.779, -0.722, -8.028], [-5.046, 1.464, -7.964], [-2.522, 5.816, -7.902], [-1.267, 3.641, -7.958], [-5.037, -2.905, -7.898], [-2.526, 1.453, -6.425], [-7.557, -2.914, -6.42], [-7.549, 1.457, -6.428], [-3.766, 3.644, -6.424], [-3.778, -0.726, -6.426], [-6.298, -0.733, -6.427], [-5.036, 1.457, -6.409], [-2.518, 5.817, -6.378], [-1.262, 3.635, -6.405], [-5.042, -2.907, -6.38], [-1.262, 2.177, -5.917], [-3.779, 2.19, -5.917], [-8.806, 2.18, -5.906], [-5.039, -0.001, -5.924], [-2.525, 0.002, -5.904], [-7.552, 0.002, -5.921], [-6.294, 2.178, -5.906], [-3.776, -2.178, -5.914], [-6.304, -2.18, -5.909], [-2.515, 4.361, -5.895], [-1.26, 2.179, -4.368], [-5.034, -0.002, -4.374], [-3.774, 2.182, -4.364], [-6.294, 2.18, -4.366], [-7.548, 0.002, -4.367], [-2.521, 0.002, -4.359], [-5.031, 4.363, -4.366], [-6.302, -2.177, -4.365], [-8.808, 2.179, -4.361], [-2.518, 4.362, -4.357], [-5.036, -1.452, -3.855], [-6.291, 0.729, -3.852], [-2.519, -1.454, -3.848], [-3.779, 0.728, -3.853], [-5.032, 2.909, -3.853], [-1.258, 0.731, -3.853], [-2.517, 2.907, -3.852], [-6.294, -3.633, -3.848], [-7.557, -1.453, -3.852], [-1.253, 5.086, -3.852], [-5.036, -1.454, -2.313], [-6.294, 0.727, -2.313], [-2.518, -1.454, -2.313], [-3.777, 0.727, -2.313], [-5.036, 2.907, -2.313], [-1.259, 0.727, -2.313], [-2.518, 2.907, -2.313], [-6.294, -3.634, -2.313], [-7.553, -1.454, -2.313], [-1.259, 5.088, -2.313], [-3.777, -0.727, -1.799], [-5.036, 1.454, -1.799], [-1.259, -0.727, -1.799], [-2.518, 1.454, -1.799], [-3.777, 3.634, -1.799], [-7.553, -2.907, -1.799], [-1.259, 3.634, -1.799], [-5.036, -2.907, -1.799], [-6.294, -0.727, -1.799], [-7.553, 1.454, -1.799], [-3.777, -0.727, -0.257], [-5.036, 1.454, -0.257], [-1.259, -0.727, -0.257], [-2.518, 1.454, -0.257], [-3.777, 3.634, -0.257], [-7.553, -2.907, -0.257], [-1.259, 3.634, -0.257], [-5.036, -2.907, -0.257], [-6.294, -0.727, -0.257], [-7.553, 1.454, -0.257], [-2.518, 0.0, 0.257], [-3.777, 2.18, 0.257], [-7.553, -4.361, 0.257], [-1.259, 2.18, 0.257], [-2.518, 4.361, 0.257], [-6.294, -2.18, 0.257], [-7.553, 0.0, 0.257], [-3.777, -2.18, 0.257], [-5.036, 0.0, 0.257], [-6.294, 2.18, 0.257], [-2.518, 0.0, 1.799], [-3.777, 2.18, 1.799], [-7.553, -4.361, 1.799], [-1.259, 2.18, 1.799], [-2.518, 4.361, 1.799], [-6.294, -2.18, 1.799], [-7.553, 0.0, 1.799], [-3.777, -2.18, 1.799], [-5.036, 0.0, 1.799], [-6.294, 2.18, 1.799], [-1.259, 0.727, 2.313], [-2.518, 2.907, 2.313], [-6.294, -3.634, 2.313], [-7.553, -1.454, 2.313], [-1.259, 5.088, 2.313], [-5.036, -1.454, 2.313], [-6.294, 0.727, 2.313], [-2.518, -1.454, 2.313], [-3.777, 0.727, 2.313], [-5.036, 2.907, 2.313], [-1.265, 0.726, 3.851], [-2.516, 2.906, 3.852], [-6.298, -3.632, 3.851], [-7.556, -1.449, 3.85], [-1.262, 5.091, 3.849], [-5.034, -1.451, 3.85], [-6.292, 0.73, 3.851], [-2.515, -1.456, 3.849], [-3.779, 0.729, 3.85], [-5.033, 2.913, 3.853], [-7.553, 1.453, 4.36], [-7.559, -2.904, 4.357], [-1.261, -0.727, 4.371], [-3.774, -0.725, 4.362], [-2.521, 1.452, 4.366], [-6.297, 3.636, 4.361], [-6.293, -0.724, 4.358], [-5.035, 1.459, 4.363], [-1.26, 3.639, 4.366], [-3.772, 3.634, 4.368], [-7.555, 1.458, 5.902], [-7.561, -2.901, 5.898], [-3.779, -0.726, 5.902], [-1.261, -0.729, 5.912], [-2.521, 1.449, 5.906], [-6.289, -0.723, 5.9], [-5.041, -2.901, 5.902], [-3.782, 3.632, 5.905], [-1.26, 3.636, 5.908], [-5.035, 1.456, 5.904], [-3.777, -2.177, 6.412], [-7.547, 0.0, 6.416], [-8.812, 2.188, 6.413], [-1.266, 2.184, 6.418], [-2.526, 4.356, 6.422], [-6.296, 2.185, 6.411], [-6.304, -2.179, 6.415], [-5.032, 0.008, 6.423], [-3.773, 2.177, 6.418], [-2.524, -0.005, 6.424], [-3.778, -2.176, 7.95], [-8.812, 2.182, 7.952], [-7.546, 0.002, 7.964], [-2.526, 4.362, 7.968], [-1.259, 2.188, 7.966], [-6.303, 2.187, 7.958], [-6.299, -2.177, 7.965], [-5.037, 0.01, 7.971], [-3.778, 2.186, 7.964], [-2.527, -0.005, 7.973], [-1.26, 5.088, 8.444], [-5.035, -1.45, 8.449], [-5.042, 2.913, 8.44], [-1.262, 0.725, 8.444], [-2.526, -1.456, 8.486], [-2.52, 2.91, 8.481], [-6.292, 0.738, 8.482], [-7.553, -1.448, 8.482], [-3.776, 0.738, 8.484], [-6.3, -3.631, 8.481], [-1.266, 5.1, 9.976], [-5.031, -1.462, 9.99], [-5.047, 2.912, 9.97], [-1.261, 0.72, 9.979], [-2.519, 2.912, 10.093], [-6.296, 0.722, 10.098], [-7.554, -1.442, 10.102], [-3.779, 0.733, 10.101], [-2.528, -1.455, 10.128], [-6.312, -3.637, 10.129], [-2.51, 5.822, 10.482], [-5.03, -2.905, 10.481], [-5.042, 1.486, 10.522], [-7.573, 1.427, 10.537], [-6.265, -0.746, 10.531], [-1.267, 3.671, 10.511], [-2.488, 1.445, 10.519], [-7.594, -2.904, 10.528], [-3.801, 3.612, 10.527], [-3.806, -0.726, 10.533], [-1.034, 4.968, 12.456], [-4.836, 2.811, 12.446], [-4.995, -1.077, 12.499], [-1.245, 1.12, 12.491], [-7.237, -1.529, 14.564], [-3.038, -0.074, 14.715], [-3.666, 3.006, 15.166], [-7.247, 2.074, 14.836], [-5.336, 0.692, 16.679], [-0.789, -0.532, 16.66], [-1.317, 3.097, 17.074], [-4.656, -2.269, 16.79], [-3.559, 2.056, 18.849], [-6.813, -3.257, 18.686], [-7.172, 0.216, 19.123], [-2.806, -1.003, 18.855], [-2.101, 4.682, 20.955], [-4.995, -0.773, 20.958], [-5.844, 2.781, 20.817], [-1.238, 1.598, 20.906]]}, "structure_relaxed_in_r2scan": {"lattice_angstrom": [[-1.259, 6.541, 0.0], [-7.553, -4.361, 0.0], [-4.131, 1.967, 35.786]], "species": ["Sn", "Sn", "Sn", "Sn", "Sn", "Sn", "Sn", "Sn", "C", "C", "C", "C", "C", "C", "C", "C", "C", "C", "C", "C", "C", "C", "C", "C", "C", "C", "C", "C", "C", "C", "C", "C", "C", "C", "C", "C", "C", "C", "C", "C", "C", "C", "C", "C", "C", "C", "C", "C", "C", "C", "C", "C", "C", "C", "C", "C", "C", "C", "C", "C", "C", "C", "C", "C", "C", "C", "C", "C", "C", "C", "C", "C", "C", "C", "C", "C", "C", "C", "C", "C", "C", "C", "C", "C", "C", "C", "C", "C", "C", "C", "C", "C", "C", "C", "C", "C", "C", "C", "C", "C", "C", "C", "C", "C", "C", "C", "C", "C", "C", "C", "C", "C", "C", "C", "C", "C", "C", "C", "C", "C", "C", "C", "C", "C", "C", "C", "C", "C", "C", "C", "C", "C", "C", "C", "C", "C", "C", "C", "C", "C", "C", "C", "C", "C", "C", "C", "C", "C", "C", "C", "C", "C", "C", "C", "C", "C", "C", "C", "C", "C", "C", "C", "C", "C", "C", "C", "C", "C", "C", "C", "C", "C", "C", "C", "C", "C", "C", "C", "C", "C", "C", "C", "C", "C", "C", "C", "C", "C", "C", "C", "C", "C", "C", "C", "C", "C", "C", "C", "C", "C", "C", "C", "C", "C", "C", "C", "C", "C", "Sn", "Sn", "Sn", "Sn", "Sn", "Sn", "Sn", "Sn", "Sn", "Sn", "Sn", "Sn", "Sn", "Sn", "Sn", "Sn", "Sn", "Sn", "Sn", "Sn"], "cartesian_positions_angstrom": [[-7.672, 0.464, -12.65], [-3.242, -0.764, -12.674], [-7.097, -3.016, -12.628], [-3.881, 2.688, -12.626], [-4.972, 0.623, -10.48], [-1.31, -0.756, -10.334], [-1.214, 2.774, -10.481], [-6.375, 3.616, -10.339], [-3.802, 0.732, -8.48], [-6.271, -3.612, -8.468], [-2.494, 2.906, -8.473], [-2.492, -1.434, -8.463], [-6.273, 0.725, -8.476], [-1.255, 0.706, -8.444], [-7.577, -1.446, -8.485], [-1.275, 5.104, -8.432], [-5.058, 2.919, -8.428], [-5.031, -1.478, -8.442], [-7.545, 1.462, -8.07], [-3.77, 3.637, -8.073], [-7.549, -2.906, -8.027], [-2.523, 1.45, -8.047], [-6.297, -0.732, -8.047], [-3.771, -0.729, -8.028], [-5.04, 1.464, -7.967], [-2.513, 5.819, -7.903], [-1.26, 3.649, -7.973], [-5.035, -2.906, -7.901], [-2.528, 1.452, -6.437], [-7.552, -2.905, -6.432], [-7.548, 1.459, -6.43], [-3.77, 3.637, -6.436], [-3.774, -0.732, -6.43], [-6.302, -0.727, -6.433], [-5.036, 1.461, -6.411], [-2.522, 5.821, -6.385], [-1.26, 3.642, -6.415], [-5.034, -2.905, -6.38], [-1.264, 2.18, -5.927], [-3.776, 2.188, -5.923], [-8.809, 2.184, -5.914], [-5.036, -0.001, -5.927], [-2.526, 0.006, -5.91], [-7.553, 0.007, -5.922], [-6.292, 2.18, -5.901], [-3.768, -2.182, -5.911], [-6.299, -2.176, -5.911], [-2.518, 4.364, -5.907], [-1.261, 2.178, -4.371], [-5.04, 0.001, -4.371], [-3.775, 2.185, -4.372], [-6.294, 2.182, -4.359], [-7.551, 0.006, -4.369], [-2.525, 0.004, -4.365], [-5.033, 4.365, -4.364], [-6.3, -2.174, -4.366], [-8.805, 2.185, -4.366], [-2.523, 4.358, -4.365], [-5.038, -1.451, -3.856], [-6.296, 0.73, -3.854], [-2.519, -1.451, -3.853], [-3.78, 0.732, -3.858], [-5.031, 2.91, -3.856], [-1.261, 0.725, -3.858], [-2.519, 2.907, -3.854], [-6.293, -3.629, -3.852], [-7.557, -1.448, -3.858], [-1.26, 5.089, -3.858], [-5.036, -1.454, -2.313], [-6.294, 0.727, -2.313], [-2.518, -1.454, -2.313], [-3.777, 0.727, -2.313], [-5.036, 2.907, -2.313], [-1.259, 0.727, -2.313], [-2.518, 2.907, -2.313], [-6.294, -3.634, -2.313], [-7.553, -1.454, -2.313], [-1.259, 5.088, -2.313], [-3.777, -0.727, -1.799], [-5.036, 1.454, -1.799], [-1.259, -0.727, -1.799], [-2.518, 1.454, -1.799], [-3.777, 3.634, -1.799], [-7.553, -2.907, -1.799], [-1.259, 3.634, -1.799], [-5.036, -2.907, -1.799], [-6.294, -0.727, -1.799], [-7.553, 1.454, -1.799], [-3.777, -0.727, -0.257], [-5.036, 1.454, -0.257], [-1.259, -0.727, -0.257], [-2.518, 1.454, -0.257], [-3.777, 3.634, -0.257], [-7.553, -2.907, -0.257], [-1.259, 3.634, -0.257], [-5.036, -2.907, -0.257], [-6.294, -0.727, -0.257], [-7.553, 1.454, -0.257], [-2.518, 0.0, 0.257], [-3.777, 2.18, 0.257], [-7.553, -4.361, 0.257], [-1.259, 2.18, 0.257], [-2.518, 4.361, 0.257], [-6.294, -2.18, 0.257], [-7.553, 0.0, 0.257], [-3.777, -2.18, 0.257], [-5.036, 0.0, 0.257], [-6.294, 2.18, 0.257], [-2.518, 0.0, 1.799], [-3.777, 2.18, 1.799], [-7.553, -4.361, 1.799], [-1.259, 2.18, 1.799], [-2.518, 4.361, 1.799], [-6.294, -2.18, 1.799], [-7.553, 0.0, 1.799], [-3.777, -2.18, 1.799], [-5.036, 0.0, 1.799], [-6.294, 2.18, 1.799], [-1.259, 0.727, 2.313], [-2.518, 2.907, 2.313], [-6.294, -3.634, 2.313], [-7.553, -1.454, 2.313], [-1.259, 5.088, 2.313], [-5.036, -1.454, 2.313], [-6.294, 0.727, 2.313], [-2.518, -1.454, 2.313], [-3.777, 0.727, 2.313], [-5.036, 2.907, 2.313], [-1.26, 0.727, 3.853], [-2.514, 2.908, 3.857], [-6.291, -3.637, 3.855], [-7.549, -1.456, 3.854], [-1.261, 5.087, 3.854], [-5.035, -1.454, 3.855], [-6.296, 0.726, 3.855], [-2.52, -1.454, 3.854], [-3.776, 0.729, 3.856], [-5.031, 2.908, 3.855], [-7.555, 1.45, 4.367], [-7.552, -2.91, 4.362], [-1.261, -0.726, 4.366], [-3.778, -0.725, 4.367], [-2.515, 1.453, 4.37], [-6.292, 3.633, 4.367], [-6.292, -0.727, 4.369], [-5.038, 1.454, 4.368], [-1.252, 3.634, 4.366], [-3.774, 3.634, 4.371], [-7.552, 1.455, 5.908], [-7.556, -2.907, 5.902], [-3.776, -0.729, 5.908], [-1.26, -0.727, 5.911], [-2.514, 1.451, 5.914], [-6.294, -0.724, 5.913], [-5.036, -2.905, 5.912], [-3.773, 3.629, 5.912], [-1.26, 3.634, 5.909], [-5.032, 1.454, 5.912], [-3.77, -2.18, 6.418], [-7.553, -0.001, 6.419], [-8.809, 2.184, 6.415], [-1.257, 2.185, 6.423], [-2.52, 4.359, 6.424], [-6.295, 2.179, 6.421], [-6.301, -2.181, 6.418], [-5.032, 0.003, 6.42], [-3.77, 2.174, 6.424], [-2.522, -0.004, 6.427], [-3.775, -2.182, 7.959], [-8.81, 2.18, 7.955], [-7.544, -0.003, 7.968], [-2.524, 4.359, 7.973], [-1.262, 2.179, 7.974], [-6.303, 2.183, 7.971], [-6.298, -2.181, 7.971], [-5.032, -0.001, 7.971], [-3.773, 2.18, 7.971], [-2.518, -0.002, 7.979], [-1.259, 5.086, 8.439], [-5.032, -1.46, 8.454], [-5.038, 2.906, 8.44], [-1.254, 0.721, 8.456], [-2.523, -1.455, 8.486], [-2.518, 2.907, 8.49], [-6.288, 0.73, 8.486], [-7.555, -1.454, 8.489], [-3.774, 0.73, 8.49], [-6.3, -3.632, 8.488], [-1.261, 5.083, 9.964], [-5.033, -1.462, 9.994], [-5.043, 2.913, 9.97], [-1.258, 0.714, 9.996], [-2.52, 2.903, 10.098], [-6.294, 0.723, 10.09], [-7.548, -1.453, 10.103], [-3.775, 0.729, 10.102], [-2.526, -1.462, 10.127], [-6.311, -3.644, 10.128], [-2.503, 5.806, 10.469], [-5.033, -2.912, 10.463], [-5.04, 1.48, 10.502], [-7.572, 1.426, 10.528], [-6.266, -0.738, 10.528], [-1.262, 3.654, 10.501], [-2.493, 1.44, 10.527], [-7.584, -2.914, 10.538], [-3.797, 3.61, 10.524], [-3.802, -0.73, 10.532], [-1.023, 4.976, 12.414], [-4.849, 2.805, 12.426], [-5.013, -0.934, 12.496], [-1.249, 1.224, 12.506], [-6.994, -1.835, 14.758], [-3.011, -0.033, 14.852], [-3.74, 3.003, 15.2], [-7.333, 1.776, 14.859], [-5.268, 0.828, 16.9], [-0.754, -0.48, 16.859], [-1.357, 2.983, 17.045], [-4.7, -2.285, 16.889], [-3.353, 1.94, 19.057], [-6.694, -3.369, 18.93], [-7.223, 0.023, 19.148], [-2.81, -1.173, 18.966], [-2.015, 4.82, 21.161], [-4.97, -0.668, 21.076], [-5.714, 2.666, 20.982], [-1.161, 1.507, 21.126]]}}], "run_times": ["structure search with the learned potential PET-MAD, 6 runs (104 to 228 atoms): 743 to 1,107 s each on 16 vCPUs (AMD EPYC, Intel Xeon).", "r²SCAN relaxation in our DFT code, 4 runs (104 to 228 atoms): 155 to 288 s each on 16 vCPUs (AMD EPYC).", "r²SCAN single point in our DFT code (116 atoms): 170 s on 16 vCPUs (AMD EPYC).", "r²SCAN single point in our DFT code, 3 runs (104 to 228 atoms): 37 to 179 s each on 16 vCPUs (AMD EPYC, Intel Xeon)."]}